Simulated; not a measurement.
{"material": "amorphous SiO₂/largely crystalline HfO₂ with an oxide layer of 50% Ba and 50% Y, at 3.6×10¹⁴ cations/cm²", "family": "thinner and thicker dipole layers between amorphous silica and largely crystalline hafnia", "design": {"dopant": "Y", "codopant": "Ba", "share": 50, "cations": 4}, "added_cations_1e14_per_cm2": {"Ba": 1.81, "Y": 1.81}, "method": "Learned potentials made this structure. NEP89 quenched the two films, and PET-MAD relaxed them, and then, with every mass set to 25 u, melted the middle of the stack at 5000 K, held it at 3200 K for 4.5 ps, cooled it to 1400 K in 9 ps and then to 100 K, and relaxed it. r²SCAN at 500 eV (PAW, Γ point, dipole correction) then relaxed it for up to 12 steps, towards 0.12 eV/Å. Atoms tagged 0 stayed where the potentials put them, and those tagged 2 moved as one body. The undoped stacks' and crystalline oxides' values were calculated beforehand in the DFT code, with the same PAW files. A threshold shift is the vacuum step of a blank, which is the same stack with a layer of HfO₂, less this stack's. The blank's layer has as many cations as this one. What HSE06 adds to the blank is taken from a blank with eight. No cell was tested for whether bonds still join the silica to the hafnia.", "check_against_measurements": "At this dose the method failed its check. With La, Al and Y, mean shifts from the blank were 0.165 V off, where predicting no shift gives 0.166, though the three came out in the measured order. From the stack with no layer, which wasn't the check's zero, they were 0.05 V off. The measured values were interpolated or scaled from other doses, and the other elements and quantities are unchecked at this one. No measured shift was compared for Ba. Measured with Y alone, in other stacks: −0.14 V for 0.1 nm of its oxide, and −0.22 V for 0.7 nm (Zheng et al., IEEE Transactions on Electron Devices, 2022).", "limits": "There is no silicon channel, gate metal or fixed charge, and the layer was put at the interface by hand. The potentials have no explicit long-range electrostatics. PET-MAD's energies favour large dipoles more than r²SCAN's do, so it probably exaggerates differences between layers. The slab's free faces can set its gap. The melt's height is fixed by an assumed volume for each oxide, which the added thickness mostly repeats.", "note": "This is one small glass. Its step scatters from glass to glass by 0.6 to 1.2 V, depending on the layer, so only the mean of many is a prediction. A state's shares are as the DFT code divides it among the atoms, and another division would give other shares.", "zero_of_the_shifts": "The blank only adds HfO₂ to HfO₂, which should shift nothing, yet its vacuum step lies 0.21 ± 0.05 V from that of the stack with no layer, for an unknown cause. So the zero of these shifts is unsure by about that much, and those from the blank were mostly more negative than the measured ones.", "threshold_shift_of_all_cells_V": {"mean": -0.535, "standard_error": 0.074, "cells": 128, "mean_from_the_stack_with_no_layer": -0.322}, "r2SCAN": {"vacuum_step_hafnia_less_silica_eV": 0.256, "slab_gap_eV": 3.652, "highest_filled_state_shares": {"Si": 0.0, "O": 0.95, "Hf": 0.05, "Y": 0.0, "Ba": 0.0}, "lowest_empty_state_shares": {"Si": 0.27, "O": 0.65, "Hf": 0.01, "Y": 0.01, "Ba": 0.07}, "threshold_shift_V": -2.42, "largest_force_left_eV_per_angstrom": 1.78, "dopants": {"Ba": {"effective_coordination_number": 4.25, "oxygen_bond_angstrom": 2.617, "share_of_its_oxygens_on_Si": 0.67, "share_of_its_oxygens_on_Hf": 0.33}, "Y": {"effective_coordination_number": 4.39, "oxygen_bond_angstrom": 2.252, "share_of_its_oxygens_on_Si": 0.38, "share_of_its_oxygens_on_Hf": 0.62}}, "Si_O_Si_bridges": 45, "oxygens_on_one_Si": 6, "O_O_bonds": 0}, "structure_from_the_learned_potentials": {"cell_angstrom": [10.5, 10.5, 28.0], "elements": "Si Si O O Si O Si O O O O O Si O O O Si O O O O Si O O Si O O O O O Si O O O O O O Si O O Si O O O Si O O O O O O Si O Si O O O Si O Si Si O Si Si Si Si Si O Si O Si O O O O Hf O Hf O O Hf O O Hf Hf Hf O Hf Hf O Hf O O O O O O O O Hf Hf O O O Hf Hf O Hf O O O O O Hf O O Hf Hf O O O Hf O O O O O Hf O O O Hf Hf O O O O Hf Hf Hf O O O O O O Y Ba O O Ba Y O", "tags": "111011001010100101001111001110011000111011100111001000000111101000000110222122221111121121111222212122212212221121122211112111211122212211212121111111111", "positions_angstrom": [[10.46, 9.601, 12.474], [9.812, 3.653, 11.483], [9.68, 8.174, 9.647], [8.092, 8.083, 7.755], [0.024, 2.083, 8.853], [9.434, 8.334, 12.528], [3.524, 4.917, 7.781], [3.116, 3.634, 6.836], [1.478, 9.331, 9.446], [4.098, 6.416, 5.289], [4.356, 3.137, 11.377], [0.769, 2.7, 5.86], [10.396, 9.682, 9.591], [2.774, 8.664, 6.259], [2.64, 6.227, 7.422], [7.526, 1.302, 9.787], [5.498, 5.743, 5.921], [10.304, 2.546, 10.363], [1.29, 6.825, 5.333], [4.812, 10.078, 5.853], [3.491, 9.148, 11.01], [4.464, 4.637, 10.694], [0.254, 4.901, 11.573], [3.03, 1.048, 10.345], [6.309, 0.128, 6.047], [5.06, 5.32, 7.428], [3.334, 0.372, 13.23], [3.987, 5.679, 11.768], [3.445, 4.689, 9.385], [6.863, 2.955, 7.49], [2.055, 2.389, 6.816], [5.123, 2.092, 9.124], [10.174, 10.311, 11.053], [10.346, 6.828, 7.674], [1.585, 2.335, 8.374], [8.13, 5.674, 8.768], [7.861, 0.972, 12.427], [7.099, 0.44, 11.124], [5.513, 0.751, 11.338], [6.619, 6.899, 5.865], [9.01, 1.466, 13.488], [10.126, 0.473, 8.62], [7.663, 6.715, 11.233], [3.594, 10.123, 8.288], [2.75, 7.057, 6.028], [8.293, 4.116, 11.0], [5.98, 4.927, 10.175], [7.366, 9.336, 11.06], [6.418, 1.572, 5.288], [9.166, 7.465, 5.433], [8.339, 1.317, 14.909], [3.431, 10.082, 6.682], [10.021, 4.987, 5.923], [7.791, 7.989, 6.148], [2.642, 0.963, 6.318], [6.151, 4.342, 5.314], [6.517, 0.387, 7.632], [3.117, 9.382, 12.683], [3.706, 8.154, 13.468], [2.922, 10.029, 9.767], [4.473, 1.741, 10.569], [9.66, 3.036, 7.843], [7.522, 5.348, 10.32], [9.029, 7.041, 8.594], [10.364, 6.546, 6.063], [6.956, 3.012, 5.857], [6.589, 1.735, 8.518], [8.534, 3.008, 5.461], [9.867, 3.431, 6.268], [9.64, 2.843, 12.928], [7.851, 8.123, 12.072], [7.341, 9.453, 5.595], [5.957, 7.359, 22.706], [8.35, 9.108, 20.699], [3.15, 0.358, 22.653], [5.507, 4.032, 17.094], [5.628, 2.109, 20.895], [9.766, 0.355, 21.184], [5.957, 0.359, 22.706], [3.1, 9.11, 20.696], [0.308, 7.299, 17.414], [9.491, 3.949, 19.076], [4.206, 3.797, 18.768], [2.826, 2.065, 18.466], [0.191, 3.855, 17.466], [7.101, 9.108, 22.283], [5.042, 3.73, 15.192], [7.915, 2.163, 18.591], [4.515, 7.359, 21.179], [1.718, 7.322, 18.833], [2.774, 9.13, 18.584], [1.412, 5.593, 17.001], [4.181, 9.006, 17.167], [5.628, 5.608, 20.894], [3.099, 2.11, 20.697], [0.708, 0.355, 22.709], [3.099, 5.612, 20.697], [4.208, 7.321, 19.118], [8.398, 3.859, 22.658], [8.084, 5.643, 18.542], [1.853, 5.606, 22.284], [5.957, 3.86, 22.708], [0.378, 9.107, 20.896], [5.734, 0.238, 15.282], [7.102, 5.608, 22.284], [1.853, 2.106, 22.284], [1.688, 3.83, 18.822], [7.102, 2.107, 22.284], [0.707, 3.856, 22.712], [3.148, 3.858, 22.652], [4.169, 5.818, 17.022], [1.305, 2.141, 16.954], [8.349, 2.11, 20.7], [5.461, 7.376, 17.559], [1.451, 9.041, 12.577], [3.149, 7.359, 22.655], [9.765, 7.356, 21.184], [4.516, 3.859, 21.18], [4.188, 0.372, 19.041], [9.372, 2.167, 17.24], [3.879, 1.607, 16.781], [2.845, 5.564, 18.538], [0.377, 5.606, 20.897], [9.528, 7.443, 18.965], [9.456, 5.621, 17.046], [9.507, 0.259, 19.035], [0.377, 2.107, 20.899], [5.429, 0.284, 17.316], [6.98, 3.985, 18.731], [1.276, 9.097, 17.062], [0.709, 7.356, 22.709], [1.854, 9.105, 22.283], [9.765, 3.856, 21.185], [1.656, 0.385, 18.792], [8.398, 7.359, 22.659], [8.398, 0.357, 22.657], [6.968, 0.288, 18.748], [8.109, 9.119, 18.552], [4.517, 0.36, 21.181], [0.16, 0.418, 17.399], [5.628, 9.109, 20.893], [6.391, 2.154, 17.217], [8.349, 5.61, 20.699], [6.662, 5.765, 16.922], [10.124, 0.218, 13.583], [6.707, 8.958, 16.94], [7.638, 9.746, 15.046], [1.762, 6.684, 11.043], [7.082, 8.177, 13.486], [9.264, 9.304, 16.819], [5.077, 6.264, 13.971], [4.386, 1.696, 14.6], [6.972, 7.379, 18.924]]}, "structure_after_r2SCAN": {"cell_angstrom": [10.5, 10.5, 28.0], "elements": "Si Si O O Si O Si O O O O O Si O O O Si O O O O Si O O Si O O O O O Si O O O O O O Si O O Si O O O Si O O O O O O Si O Si O O O Si O Si Si O Si Si Si Si Si O Si O Si O O O O Hf O Hf O O Hf O O Hf Hf Hf O Hf Hf O Hf O O O O O O O O Hf Hf O O O Hf Hf O Hf O O O O O Hf O O Hf Hf O O O Hf O O O O O Hf O O O Hf Hf O O O O Hf Hf Hf O O O O O O Y Ba O O Ba Y O", "tags": "111011001010100101001111001110011000111011100111001000000111101000000110222122221111121121111222212122212212221121122211112111211122212211212121111111111", "positions_angstrom": [[10.3, 9.542, 12.573], [9.917, 3.539, 11.577], [9.684, 8.124, 9.676], [8.092, 8.083, 7.755], [0.018, 2.062, 8.842], [9.211, 8.333, 12.516], [3.524, 4.917, 7.781], [3.116, 3.634, 6.836], [1.444, 9.315, 9.326], [4.098, 6.416, 5.289], [4.263, 3.136, 11.353], [0.769, 2.7, 5.86], [10.383, 9.65, 9.61], [2.774, 8.664, 6.259], [2.64, 6.227, 7.422], [7.505, 1.368, 9.793], [5.498, 5.743, 5.921], [10.3, 2.518, 10.349], [1.29, 6.825, 5.333], [4.812, 10.078, 5.853], [3.26, 9.23, 11.084], [4.503, 4.632, 10.67], [0.656, 4.461, 11.939], [2.966, 1.088, 10.23], [6.309, 0.128, 6.047], [5.06, 5.32, 7.428], [2.54, 0.703, 12.865], [4.058, 5.765, 11.659], [3.479, 4.674, 9.371], [6.863, 2.955, 7.49], [2.055, 2.389, 6.816], [5.113, 2.103, 9.106], [10.238, 10.226, 11.098], [10.346, 6.828, 7.674], [1.585, 2.335, 8.374], [8.13, 5.674, 8.768], [7.688, 0.8, 12.335], [7.001, 0.386, 10.991], [5.403, 0.675, 11.249], [6.619, 6.899, 5.865], [8.747, 1.337, 13.432], [10.082, 0.459, 8.66], [7.503, 6.762, 11.208], [3.594, 10.123, 8.288], [2.75, 7.057, 6.028], [8.577, 4.365, 11.061], [6.077, 4.737, 10.238], [7.352, 9.33, 10.75], [6.418, 1.572, 5.288], [9.166, 7.465, 5.433], [7.823, 1.45, 14.687], [3.431, 10.082, 6.682], [10.021, 4.987, 5.923], [7.791, 7.989, 6.148], [2.642, 0.963, 6.318], [6.151, 4.342, 5.314], [6.517, 0.387, 7.632], [2.807, 9.696, 12.684], [3.826, 8.951, 13.624], [2.842, 10.05, 9.736], [4.403, 1.746, 10.516], [9.66, 3.036, 7.843], [7.557, 5.376, 10.344], [9.029, 7.041, 8.594], [10.364, 6.546, 6.063], [6.956, 3.012, 5.857], [6.589, 1.735, 8.518], [8.534, 3.008, 5.461], [9.867, 3.431, 6.268], [9.475, 2.671, 12.871], [7.649, 8.232, 11.963], [7.341, 9.453, 5.595], [3.638, 8.298, 22.067], [6.031, 10.047, 20.06], [0.831, 1.297, 22.014], [3.231, 4.963, 16.564], [3.309, 3.048, 20.256], [7.448, 1.294, 20.545], [3.638, 1.298, 22.067], [0.781, 10.048, 20.058], [-2.037, 8.277, 16.797], [7.191, 4.897, 18.438], [1.898, 4.712, 18.182], [0.582, 2.983, 17.793], [-2.088, 4.785, 16.852], [4.782, 10.047, 21.644], [3.288, 4.652, 14.579], [5.652, 3.088, 17.986], [2.196, 8.298, 20.54], [-0.601, 8.263, 18.205], [0.499, 10.064, 17.927], [-0.937, 6.535, 16.389], [1.904, 9.977, 16.457], [3.309, 6.547, 20.255], [0.78, 3.048, 20.058], [-1.611, 1.294, 22.07], [0.78, 6.551, 20.058], [1.901, 8.291, 18.434], [6.079, 4.798, 22.019], [5.786, 6.6, 17.923], [-0.466, 6.544, 21.645], [3.638, 4.798, 22.069], [-1.941, 10.046, 20.257], [4.156, 1.447, 14.809], [4.783, 6.547, 21.645], [-0.466, 3.045, 21.645], [-0.597, 4.762, 18.207], [4.783, 3.046, 21.646], [-1.612, 4.795, 22.073], [0.829, 4.797, 22.013], [1.87, 6.679, 16.417], [-0.963, 3.086, 16.38], [6.03, 3.048, 20.061], [3.119, 8.31, 16.837], [1.293, 8.912, 12.78], [0.83, 8.298, 22.016], [7.446, 8.295, 20.545], [2.197, 4.798, 20.541], [1.926, 1.328, 18.365], [7.02, 3.158, 16.542], [1.703, 2.581, 16.008], [0.507, 6.506, 17.913], [-1.942, 6.545, 20.258], [7.201, 8.298, 18.387], [7.088, 6.558, 16.326], [7.168, 1.218, 18.37], [-1.942, 3.046, 20.26], [3.247, 1.206, 16.68], [4.679, 4.958, 18.118], [-0.988, 10.015, 16.458], [-1.61, 8.295, 22.07], [-0.465, 10.044, 21.644], [7.446, 4.795, 20.546], [-0.588, 1.321, 18.148], [6.079, 8.298, 22.02], [6.08, 1.296, 22.018], [4.672, 1.195, 18.156], [5.775, 9.999, 17.97], [2.198, 1.299, 20.542], [-2.118, 1.333, 16.748], [3.309, 10.048, 20.254], [4.045, 3.106, 16.774], [6.03, 6.549, 20.06], [4.385, 6.705, 16.299], [9.929, 0.21, 13.603], [4.438, 9.88, 16.35], [5.529, 10.287, 14.465], [1.692, 6.571, 11.252], [6.662, 8.502, 13.172], [7.011, 9.899, 16.315], [5.091, 6.497, 13.918], [2.602, 2.685, 13.952], [4.608, 8.288, 18.267]]}, "run_times": ["melt and quench of 2 cells with the learned potential PET-MAD, 64 runs (153 atoms): 1,870 to 5,090 s each on 4 vCPUs (AMD EPYC, Intel Xeon).", "r²SCAN relaxation, 128 runs (153 atoms): 103 to 1,250 s each on 16 vCPUs (AMD EPYC, Intel Xeon).", "HSE06 single point, 4 runs (153 atoms): 381 to 768 s each on 16 vCPUs (AMD EPYC, Intel Xeon)."]}